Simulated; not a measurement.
{"formula": "Co2Pd", "space_group": "I4/mmm", "property": "optical response and colour of a metal", "method": {"name": "r²SCAN", "program": "dft", "known_error": "In our tests on 21 metals, its reflectance near 633 nm missed the measured one by 4 percentage points in the median, but by 19 to 28 in copper, TiN and AuAl₂, and in an earlier test by 38 in VN."}, "notes": ["The spectrum is that of independent particles, without local fields or spin–orbit coupling. The free electrons' damping isn't calculated, but taken as 0.1 eV. The transitions between bands are smeared by 0.1 eV, and their lifetimes, which would smooth peaks and dips, are left out.", "A reflectance is a flat surface's at normal incidence, and the colour is that of its mirror reflection in daylight. They and ε are means over polarisations. The film is free-standing and has that mean ε, and the sunlight is AM1.5G. The sphere is far smaller than the wavelength, and a value for a range is a mean over photon energy.", "These are the figures of the magnetic order that is given, and can change much with that order. The plasma energy and colour can be far off if the moments are false.", "The lowest plasmon is taken as the first energy at which ε₁ rises through zero with an ε₂ under 2, or under 5 if that zero is sharp.", "The remaining notes are on the crystal's structure and ground state.", "r²SCAN puts the magnetic metals Cr, Fe and Co too low in energy beside many of their compounds, so one that has been made can seem unstable, most of all where that element is among its competing phases.", "r²SCAN can give a metal moments that are too large, or that the real one lacks, and can choose the wrong order."], "caution": "The crystal's structure or ground state is in some doubt; see the notes after the results.", "structure": {"cell": {"a": 2.926, "c": 8.814}, "sites": [["Co", "4e", 0, 0, 0.3153], ["Pd", "2a", 0, 0, 0]], "relaxed_in": "r²SCAN", "starting_structure": "a calculated one from the Alexandria database"}, "values": {"unscreened_plasma_energy_of_free_electrons_eV": 6.25, "least_unscreened_plasma_energy_over_polarisations_eV": 6.09, "polarisation_of_plasmon_and_onset": "none, as they are those of the mean ε", "lowest_plasmon_eV": null, "interband_onset_eV": null, "reflectance_percent": {"450 nm": 57, "550 nm": 65, "633 nm": 68, "650 nm": 68}, "permittivity_at_633_nm": {"ε1": -13, "ε2": 22}, "interband_ε2": {"0.5 eV": 65, "0.75 eV": 55, "1 eV": 37, "1.25 eV": 31, "1.5 eV": 29, "2 eV": 21, "3 eV": 14, "5 eV": 4.9}, "plasmonic_quality_−ε1/ε2_at_633_nm": 0.57, "colour_CIELAB": {"L*": 85, "a*": 0, "b*": 7, "C*": 7}, "sunlight_absorbed_by_an_opaque_piece_percent": 31, "daylight_through_a_10_nm_film_percent": 22, "width_of_hyperbolic_range_eV": 0.0, "absorption_of_a_small_sphere_in_water_um2_per_um3": {"400 to 700 nm": 16, "700 to 1350 nm": 3.9}, "mean_interband_ε2_from_800_to_2500_nm": 42}, "ground_state": {"method": "r²SCAN", "program": "dft", "energy_above_hull_meV_per_atom": 54, "magnetic_order": "ferromagnetic"}, "notes_on_the_results": {"notes": ["The free electrons' plasma energy is 6.25 eV (6.1 across c and 6.6 along c). The mean ε₁ first rises through zero at 8.23 eV, but with an ε₂ of 2.4 that is too damped to count as a plasmon. With such a loss a zero counts only if its width is under a fifth of its energy, and this one's width is 4.48 eV. The mean ε has no plasmon up to 24 eV.", "The mean ε₂ of the transitions between bands is already over 1 at 0.3 eV, the lowest energy that is looked at, so no onset is given.", "At 633 nm, depending on the polarisation, it reflects 66% across c and 73% along c, a contrast of 6 points by the unrounded values.", "The absorption of a small sphere of it in water has no strong, clear peak between 0.5 and 5 eV, but rises to 108 μm² per μm³ by 5 eV. The sphere's plasmon needs ε₁ near −3.5 and a small ε₂.", "The remaining notes are on the crystal's structure and ground state.", "The crystal's relaxation moved far from the starting structure.", "The crystal's relaxation began in space group Immm with 3 atoms in the primitive cell, and ended within 0.03 Å of the higher symmetry of space group I4/mmm."]}, "run_times": {"this_property": ["r²SCAN single point with independent-particle optics (3 atoms, 6,561 k-points, 57 bands, k·p interpolation between the k-points, spin-polarised): 2.7 min on 4 vCPUs (AMD EPYC)."]}}